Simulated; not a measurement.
{"formula": "BaMoO4", "space_group": "Pnma", "property": "infrared spectrum", "method": {"name": "r²SCAN, from the harmonic vibrations at Γ and the Born charges", "program": "dft", "known_error": "In our tests of r²SCAN on 200 measured infrared and Raman lines of 41 crystals, half of the frequencies were within 1.6% and nine in ten within 7%, soft ones worst, but no intensity was compared with a measurement."}, "notes": ["By symmetry, the optical modes are 11Ag + 7B1g + 11B2g + 7B3g, seen in Raman spectra alone; 10B1u + 6B2u + 10B3u, seen in infrared spectra alone; and 7Au, seen in neither.", "Only a few kinds of bond are examined in naming a mode's motion, so it may also stretch others.", "The lines are at their harmonic, transverse frequencies, and a negative one is imaginary. Stability away from Γ wasn't calculated. Intensities are areas, averaged over directions and for a mole of the formula as it's written. A relative one has the largest as 100, and is null where symmetry forbids the line. Brackets give the direction of the field that is absorbed. Only the main shares of the kinetic energy are given.", "The remaining notes are on the crystal's structure and ground state.", "In a wide-gap oxide of Ti, V, Nb, Ta, Mo or W, the gap in r²SCAN is typically 0 to 15% below the measured edge of absorption, by our tests."], "caution": "Some of these results are doubtful; see the notes after them.", "values": {"infrared_active_lines": 26, "strongest_line_cm-1": null, "as_calculated_for_the_unstable_structure": {"strongest_line_cm-1": 816, "its_intensity_km_per_mol": 885, "total_intensity_km_per_mol": 3220, "highest_polar_longitudinal_frequency_cm-1": 939, "lines": [{"frequency_cm-1": -58, "symmetry": "B2u (∥ b)", "relative_intensity": 4, "raman_active": false, "kinetic_energy": "O 74%, Ba 19%", "motion": "turns MoO₄ groups"}, {"frequency_cm-1": -55, "symmetry": "B3g", "relative_intensity": null, "raman_active": true, "kinetic_energy": "Ba 51%, O 49%"}, {"frequency_cm-1": -25, "symmetry": "B1g", "relative_intensity": null, "raman_active": true, "kinetic_energy": "Ba 70%, O 18%"}, {"frequency_cm-1": -4, "symmetry": "Au", "relative_intensity": null, "raman_active": false, "kinetic_energy": "O 85%", "motion": "turns MoO₄ groups"}, {"frequency_cm-1": 20, "symmetry": "Ag", "relative_intensity": null, "raman_active": true, "kinetic_energy": "O 64%, Mo 26%"}, {"frequency_cm-1": 37, "symmetry": "Au", "relative_intensity": null, "raman_active": false, "kinetic_energy": "Ba 86%"}, {"frequency_cm-1": 44, "symmetry": "B2g", "relative_intensity": null, "raman_active": true, "kinetic_energy": "Ba 38%, Mo 34%, O 28%"}, {"frequency_cm-1": 53, "symmetry": "Ag", "relative_intensity": null, "raman_active": true, "kinetic_energy": "Ba 86%"}, {"frequency_cm-1": 56, "symmetry": "B3u (∥ a)", "relative_intensity": 0, "raman_active": false, "kinetic_energy": "Ba 59%, O 40%"}, {"frequency_cm-1": 73, "symmetry": "B2g", "relative_intensity": null, "raman_active": true, "kinetic_energy": "O 37%, Mo 34%, Ba 29%"}, {"frequency_cm-1": 74, "symmetry": "B1u (∥ c)", "relative_intensity": 3, "raman_active": false, "kinetic_energy": "O 44%, Mo 31%, Ba 24%"}, {"frequency_cm-1": 82, "symmetry": "B1g", "relative_intensity": null, "raman_active": true, "kinetic_energy": "O 87%", "motion": "turns MoO₄ groups"}, {"frequency_cm-1": 83, "symmetry": "B3u (∥ a)", "relative_intensity": 4, "raman_active": false, "kinetic_energy": "Mo 40%, O 37%, Ba 22%", "motion": "shifts MoO₄ groups"}, {"frequency_cm-1": 86, "symmetry": "B3g", "relative_intensity": null, "raman_active": true, "kinetic_energy": "O 43%, Mo 31%, Ba 26%"}, {"frequency_cm-1": 87, "symmetry": "Au", "relative_intensity": null, "raman_active": false, "kinetic_energy": "O 62%, Mo 38%", "motion": "shifts MoO₄ groups"}, {"frequency_cm-1": 93, "symmetry": "B2u (∥ b)", "relative_intensity": 9, "raman_active": false, "kinetic_energy": "O 54%, Ba 32%"}, {"frequency_cm-1": 97, "symmetry": "B1u (∥ c)", "relative_intensity": 0, "raman_active": false, "kinetic_energy": "Ba 72%"}, {"frequency_cm-1": 101, "symmetry": "Ag", "relative_intensity": null, "raman_active": true, "kinetic_energy": "Ba 84%"}, {"frequency_cm-1": 105, "symmetry": "B3g", "relative_intensity": null, "raman_active": true, "kinetic_energy": "O 82%", "motion": "turns MoO₄ groups"}, {"frequency_cm-1": 108, "symmetry": "B3u (∥ a)", "relative_intensity": 4, "raman_active": false, "kinetic_energy": "Mo 36%, Ba 33%, O 31%", "motion": "shifts MoO₄ groups"}, {"frequency_cm-1": 109, "symmetry": "B1g", "relative_intensity": null, "raman_active": true, "kinetic_energy": "O 47%, Mo 38%, Ba 15%", "motion": "shifts MoO₄ groups"}, {"frequency_cm-1": 113, "symmetry": "B2g", "relative_intensity": null, "raman_active": true, "kinetic_energy": "Ba 59%, Mo 22%, O 18%"}, {"frequency_cm-1": 116, "symmetry": "B3g", "relative_intensity": null, "raman_active": true, "kinetic_energy": "O 64%, Mo 24%"}, {"frequency_cm-1": 117, "symmetry": "Ag", "relative_intensity": null, "raman_active": true, "kinetic_energy": "Mo 60%, O 33%", "motion": "shifts MoO₄ groups"}, {"frequency_cm-1": 131, "symmetry": "B1u (∥ c)", "relative_intensity": 11, "raman_active": false, "kinetic_energy": "Ba 57%, Mo 26%, O 18%"}, {"frequency_cm-1": 141, "symmetry": "Au", "relative_intensity": null, "raman_active": false, "kinetic_energy": "O 86%", "motion": "turns MoO₄ groups"}, {"frequency_cm-1": 143, "symmetry": "B2g", "relative_intensity": null, "raman_active": true, "kinetic_energy": "Ba 58%, O 23%, Mo 19%"}, {"frequency_cm-1": 147, "symmetry": "B1g", "relative_intensity": null, "raman_active": true, "kinetic_energy": "O 87%", "motion": "turns MoO₄ groups"}, {"frequency_cm-1": 152, "symmetry": "Ag", "relative_intensity": null, "raman_active": true, "kinetic_energy": "O 62%, Mo 25%"}, {"frequency_cm-1": 158, "symmetry": "B2g", "relative_intensity": null, "raman_active": true, "kinetic_energy": "O 67%, Mo 20%"}, {"frequency_cm-1": 163, "symmetry": "B3u (∥ a)", "relative_intensity": 7, "raman_active": false, "kinetic_energy": "O 50%, Ba 39%"}, {"frequency_cm-1": 179, "symmetry": "B1u (∥ c)", "relative_intensity": 0, "raman_active": false, "kinetic_energy": "O 76%, Mo 23%", "motion": "turns MoO₄ groups"}, {"frequency_cm-1": 187, "symmetry": "B2u (∥ b)", "relative_intensity": 1, "raman_active": false, "kinetic_energy": "O 97%", "motion": "turns MoO₄ groups"}, {"frequency_cm-1": 290, "symmetry": "B1u (∥ c)", "relative_intensity": 6, "raman_active": false, "kinetic_energy": "O 87%", "motion": "bends MoO₄ groups"}, {"frequency_cm-1": 296, "symmetry": "Au", "relative_intensity": null, "raman_active": false, "kinetic_energy": "O 76%, Mo 24%", "motion": "bends MoO₄ groups"}, {"frequency_cm-1": 307, "symmetry": "B2u (∥ b)", "relative_intensity": 5, "raman_active": false, "kinetic_energy": "O 75%, Mo 24%", "motion": "bends MoO₄ groups"}, {"frequency_cm-1": 310, "symmetry": "Ag", "relative_intensity": null, "raman_active": true, "kinetic_energy": "O 98%", "motion": "bends MoO₄ groups"}, {"frequency_cm-1": 312, "symmetry": "B2g", "relative_intensity": null, "raman_active": true, "kinetic_energy": "O 96%", "motion": "bends MoO₄ groups"}, {"frequency_cm-1": 320, "symmetry": "B1g", "relative_intensity": null, "raman_active": true, "kinetic_energy": "O 99%", "motion": "bends MoO₄ groups"}, {"frequency_cm-1": 322, "symmetry": "B3g", "relative_intensity": null, "raman_active": true, "kinetic_energy": "O 98%", "motion": "bends MoO₄ groups"}, {"frequency_cm-1": 324, "symmetry": "B2u (∥ b)", "relative_intensity": 0, "raman_active": false, "kinetic_energy": "O 100%", "motion": "bends MoO₄ groups"}, {"frequency_cm-1": 324, "symmetry": "B1u (∥ c)", "relative_intensity": 1, "raman_active": false, "kinetic_energy": "O 91%", "motion": "bends MoO₄ groups"}, {"frequency_cm-1": 330, "symmetry": "B3u (∥ a)", "relative_intensity": 0, "raman_active": false, "kinetic_energy": "O 80%, Mo 20%", "motion": "bends MoO₄ groups"}, {"frequency_cm-1": 332, "symmetry": "B2g", "relative_intensity": null, "raman_active": true, "kinetic_energy": "O 84%", "motion": "bends MoO₄ groups"}, {"frequency_cm-1": 341, "symmetry": "B3u (∥ a)", "relative_intensity": 1, "raman_active": false, "kinetic_energy": "O 95%", "motion": "bends MoO₄ groups"}, {"frequency_cm-1": 344, "symmetry": "Au", "relative_intensity": null, "raman_active": false, "kinetic_energy": "O 100%", "motion": "bends MoO₄ groups"}, {"frequency_cm-1": 346, "symmetry": "Ag", "relative_intensity": null, "raman_active": true, "kinetic_energy": "O 85%, Mo 15%", "motion": "bends MoO₄ groups"}, {"frequency_cm-1": 348, "symmetry": "B1g", "relative_intensity": null, "raman_active": true, "kinetic_energy": "O 83%, Mo 16%", "motion": "bends MoO₄ groups"}, {"frequency_cm-1": 354, "symmetry": "B3u (∥ a)", "relative_intensity": 12, "raman_active": false, "kinetic_energy": "O 83%, Mo 17%", "motion": "bends MoO₄ groups"}, {"frequency_cm-1": 355, "symmetry": "Ag", "relative_intensity": null, "raman_active": true, "kinetic_energy": "O 84%, Mo 16%", "motion": "bends MoO₄ groups"}, {"frequency_cm-1": 356, "symmetry": "B3g", "relative_intensity": null, "raman_active": true, "kinetic_energy": "O 85%, Mo 15%", "motion": "bends MoO₄ groups"}, {"frequency_cm-1": 357, "symmetry": "B1u (∥ c)", "relative_intensity": 0, "raman_active": false, "kinetic_energy": "O 90%", "motion": "bends MoO₄ groups"}, {"frequency_cm-1": 389, "symmetry": "B2g", "relative_intensity": null, "raman_active": true, "kinetic_energy": "O 87%", "motion": "bends MoO₄ groups"}, {"frequency_cm-1": 816, "symmetry": "B2u (∥ b)", "relative_intensity": 100, "raman_active": false, "kinetic_energy": "O 79%, Mo 21%", "motion": "stretches Mo–O antisymmetrically"}, {"frequency_cm-1": 817, "symmetry": "Au", "relative_intensity": null, "raman_active": false, "kinetic_energy": "O 79%, Mo 21%", "motion": "stretches Mo–O antisymmetrically"}, {"frequency_cm-1": 833, "symmetry": "B1g", "relative_intensity": null, "raman_active": true, "kinetic_energy": "O 79%, Mo 21%", "motion": "stretches Mo–O antisymmetrically"}, {"frequency_cm-1": 834, "symmetry": "B1u (∥ c)", "relative_intensity": 91, "raman_active": false, "kinetic_energy": "O 80%, Mo 20%", "motion": "stretches Mo–O antisymmetrically"}, {"frequency_cm-1": 834, "symmetry": "Ag", "relative_intensity": null, "raman_active": true, "kinetic_energy": "O 81%, Mo 19%", "motion": "stretches Mo–O antisymmetrically"}, {"frequency_cm-1": 839, "symmetry": "B3g", "relative_intensity": null, "raman_active": true, "kinetic_energy": "O 79%, Mo 21%", "motion": "stretches Mo–O antisymmetrically"}, {"frequency_cm-1": 846, "symmetry": "Ag", "relative_intensity": null, "raman_active": true, "kinetic_energy": "O 80%, Mo 20%", "motion": "stretches Mo–O antisymmetrically"}, {"frequency_cm-1": 846, "symmetry": "B3u (∥ a)", "relative_intensity": 67, "raman_active": false, "kinetic_energy": "O 82%, Mo 18%", "motion": "stretches Mo–O antisymmetrically"}, {"frequency_cm-1": 855, "symmetry": "B2g", "relative_intensity": null, "raman_active": true, "kinetic_energy": "O 79%, Mo 21%", "motion": "stretches Mo–O antisymmetrically"}, {"frequency_cm-1": 877, "symmetry": "B3u (∥ a)", "relative_intensity": 30, "raman_active": false, "kinetic_energy": "O 81%, Mo 19%", "motion": "stretches Mo–O antisymmetrically"}, {"frequency_cm-1": 886, "symmetry": "B2g", "relative_intensity": null, "raman_active": true, "kinetic_energy": "O 82%, Mo 17%", "motion": "stretches Mo–O antisymmetrically"}, {"frequency_cm-1": 911, "symmetry": "B1u (∥ c)", "relative_intensity": 1, "raman_active": false, "kinetic_energy": "O 81%, Mo 19%", "motion": "stretches Mo–O antisymmetrically"}, {"frequency_cm-1": 922, "symmetry": "B3u (∥ a)", "relative_intensity": 0, "raman_active": false, "kinetic_energy": "O 99%", "motion": "stretches Mo–O symmetrically"}, {"frequency_cm-1": 924, "symmetry": "Ag", "relative_intensity": null, "raman_active": true, "kinetic_energy": "O 100%", "motion": "stretches Mo–O symmetrically"}, {"frequency_cm-1": 926, "symmetry": "B2g", "relative_intensity": null, "raman_active": true, "kinetic_energy": "O 98%", "motion": "stretches Mo–O"}, {"frequency_cm-1": 927, "symmetry": "B1u (∥ c)", "relative_intensity": 5, "raman_active": false, "kinetic_energy": "O 98%", "motion": "stretches Mo–O"}]}}, "structure": {"cell": {"a": 9.087, "b": 5.952, "c": 7.575}, "sites": [["Ba", "4c", 0.1812, 0.25, 0.1612], ["Mo", "4c", 0.0551, 0.25, 0.6866], ["O", "4c", 0.1896, 0.25, 0.5201], ["O", "4c", 0.3752, 0.25, 0.9008], ["O", "8d", 0.0764, 0.0057, 0.8179]], "relaxed_in": "r²SCAN", "starting_structure": "a guess, made by putting other elements into another crystal's structure, and relaxing or resizing it with learned potentials"}, "ground_state": {"method": "r²SCAN", "program": "dft", "energy_above_hull_meV_per_atom": 41, "magnetic_order": "none"}, "notes_on_the_results": {"notes": ["The second strongest line, at 834 cm⁻¹, is 91% as strong as the strongest, so a small error could make them change places. No line or strength counts as a value, since the structure is unstable.", "The Born charges, as means over directions and each element's atoms, are 2.91 for Ba, 3.65 for Mo and −1.64 for O. A line's dipole needn't follow from the mean Born charges, since their principal values run from −3.19 to −0.80 for O.", "An imaginary frequency means that in r²SCAN the crystal would distort along that vibration. Moving the atoms along the vibration at 58i cm⁻¹ would lower the space group to Pna2_1.", "The remaining notes are on the crystal's structure and ground state.", "The crystal lies 41 meV per atom above another structure of this formula, a measured one (COD 2300459) in space group I4_1/a."]}, "run_times": {"this_property": ["r²SCAN DFPT Γ-point phonons, permittivity and Born charges with their ground state (24 atoms, 24 k-points, further k-points of its own for the field's response): 52 s on 16 vCPUs (AMD EPYC)."]}}